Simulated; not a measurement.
{"formula": "Cu2ZnSnTe2Se2", "space_group": "C2", "property": "Mössbauer parameters", "of": {"nucleus": "119Sn"}, "method": {"name": "r²SCAN+rVV10", "program": "dft", "known_error": "In our tests its isomer shifts missed 27 measured ones by 0.12 mm/s on average, and its splittings were typically a quarter off, and too large for tin(II)."}, "notes": ["The parameters are for atoms at rest. Velocities are for the γ ray of 23.87 keV. The splitting has the sign of eQVzz, for the excited level's tabulated quadrupole moment Q of −132 mb (Stone, IAEA, INDC(NDS)-0833, 2021).", "The isomer shift is against CaSnO₃ or SnO₂, from the density at the nucleus by a straight line that is fitted to the measured shifts of 27 sites. How well it ranks similar crystals hasn't been tested.", "Spin–orbit coupling is left out, which can move the gradients at and beside Sn and Te. In our tests it moved some heavy elements' by next to nothing, and Bi's in Bi₂Se₃ by over half.", "Where the asymmetry is near 1, the signs and Vzz's axis say little.", "The remaining notes are on the crystal's structure and ground state.", "r²SCAN+rVV10 puts Cu's and Ag's filled d levels too high, so such a compound's gap is typically 0.6 to 1.1 eV too narrow, and can close."], "structure": {"cell": {"a": 13.128, "b": 5.882, "c": 5.869, "beta": 116.36}, "sites": [["Cu", "4c", 0.25, 0, 0.2766], ["Zn", "2a", 0, 0.5186, 0], ["Sn", "2b", 0, 0.9775, 0.5], ["Te", "4c", 0.1383, 0.2591, 0.8968], ["Se", "4c", 0.1333, 0.7389, 0.3715]], "relaxed_in": "r²SCAN+rVV10", "starting_structure": "a calculated one from the Open Quantum Materials Database"}, "values": {"sites": {"Sn": {"isomer_shift_mm_per_s": 2.01, "quadrupole_splitting_mm_per_s": -0.22, "Vzz_1e21_V_per_m2": 2.31, "asymmetry": 0.96, "Vzz_axis": "at 34° to its shortest bond (to Se)"}}}, "ground_state": {"method": "r²SCAN+rVV10", "program": "dft", "energy_above_hull_meV_per_atom": 36, "magnetic_order": "none"}, "notes_on_the_results": {"notes": ["By Löwdin's projections, Sn's valence shell holds 1.40 s and 2.12 p electrons, of which the p orbital along the axis of Vzz holds 0.67 electrons, and the two across it 0.73 each on average. These counts move charge from anions to cations, so they compare only between sites with like neighbours, and to about 0.03 electron. In our tests an imbalance of under 0.2 electron followed the gradient poorly. In a few test crystals an s electron was worth about +3.6 mm/s of shift, and a p electron −0.4."]}, "run_times": {"this_property": ["r²SCAN+rVV10 single point with electric field gradients, 2 runs (8 atoms): 48 s (972 k-points) and 79 s (2,000 k-points) on 16 vCPUs (AMD EPYC).", "r²SCAN+rVV10 single point (8 atoms, 432 k-points): 32 s on 16 vCPUs (AMD EPYC).", "Together these used 42 vCPU-minutes."]}}